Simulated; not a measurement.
{"formula": "ZrO2", "space_group": "Fm-3m", "property": "relaxed structure and ground state", "method": {"name": "r²SCAN+rVV10", "program": "dft", "in_general": "The crystal is relaxed with density functional theory in a plane-wave PAW code, using r²SCAN+rVV10, with spin. That is r²SCAN, a meta-GGA functional, with the nonlocal rVV10 term for dispersion forces. DFT starts from a learned potential's guess (PET-MAD or PET-OMat) where that lies near the starting structure, and from the starting structure too where the guess goes far. A few collinear magnetic orders are tried wherever a moment survives, and the relaxation keeps the starting symmetry unless such an order lowers it. All this is at 0 K, for perfectly ordered crystals, without zero-point energy, spin–orbit coupling or a Hubbard U.", "caveats": ["Pure ZrO₂ is cubic only when very hot. Cubic crystals measured at room temperature usually hold Y or Ca, with O vacancies. This is the pure oxide."]}, "structure": {"cell": {"a": 5.079}, "sites": [["Zr", "4a", 0, 0, 0], ["O", "8c", 0.25, 0.25, 0.25]], "relaxed_in": "r²SCAN+rVV10", "starting_structure": "a measured one from the Crystallography Open Database", "before_relaxation": {"space_group": "Fm-3m", "cell": {"a": 5.09}, "sites": [["Zr", "4a", 0, 0, 0], ["O", "8c", 0.25, 0.25, 0.25]]}}, "values": {"volume_Å3_per_atom": 10.92, "density_g_per_cm3": 6.25, "formation_energy_eV_per_atom": -3.756, "cohesive_energy_eV_per_atom": 7.65, "band_gap_eV": 3.89, "least_direct_gap_eV": 4.28, "magnetic_order": "none"}, "measured": ["Measured at an unlisted temperature: a = 5.090 Å (Katz, Journal of the American Ceramic Society 54, 531, 1971; COD 1521753). The relaxed volume is 0.7% smaller."], "notes_on_the_results": {"notes": ["Relaxed ZrO₂: space group Fm-3m, 3 atoms in the primitive cell, 10.92 Å³ per atom, 6.25 g/cm³", "Neighbours: Zr has 8 O at 2.20 Å [ZrO₈ cube]. O has 4 Zr at 2.20 Å. The shortest Zr–Zr distance is 3.59 Å.", "Formation energy: −3.756 eV per atom, from ω-Zr (space group P6/mmm, lower in r²SCAN+rVV10 than its usual form) and O₂ molecules.", "Magnetism: no moments survive from a start with parallel spins.", "Band gap (r²SCAN+rVV10): 3.89 eV, indirect, from X to Γ. The least direct gap is 4.28 eV, at X."]}, "run_times": {"this_calculation": ["r²SCAN+rVV10 single point, 2 runs (3 atoms): 2 s (11×11×11 k-mesh) and 3 s (7×7×7 k-mesh, spin-polarised) on 4 vCPUs (Intel Xeon).", "r²SCAN+rVV10 relaxation (3 atoms, 7×7×7 k-mesh, 4 steps): 5 s on 4 vCPUs (Intel Xeon).", "r²SCAN+rVV10 single point with band energies, 2 runs (3 atoms, 7×7×7 k-mesh): 3 s (bands at 73 k-points) and 4 s (bands at 5 k-points) on 4 vCPUs (Intel Xeon).", "Together these used 68 vCPU-seconds."]}}